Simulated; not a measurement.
{"formula": "Cs2GeCl6", "space_group": "Fm-3m", "property": "band gap under pressure", "method": {"name": "r²SCAN+rVV10, from cells of slightly less and more volume with the shape and atoms relaxed, at 0 K", "program": "dft", "known_error": "In our tests of r²SCAN on nine mostly stiff crystals without moments, the gap's dE/d ln V was on average 1.0 eV from the measured one and its dE/dP 7 meV per GPa, though a soft crystal's error per GPa can be many times that."}, "notes": ["The remaining notes are on the crystal's structure and ground state.", "The gap of a halide in r²SCAN+rVV10 is typically 25 to 35% too narrow, by our tests."], "values": {"gap_slope_with_pressure_meV_per_GPa": -111, "gap_slope_with_log_volume_eV": 1.72, "least_direct_gap_slope_with_log_volume_eV": 1.72, "hydrostatic_bulk_modulus_GPa": 15.4}, "structure": {"cell": {"a": 10.147}, "sites": [["Cs", "8c", 0.25, 0.25, 0.25], ["Ge", "4a", 0, 0, 0], ["Cl", "24e", 0.2281, 0, 0]], "relaxed_in": "r²SCAN+rVV10", "starting_structure": "a measured one from the Crystallography Open Database"}, "ground_state": {"method": "r²SCAN+rVV10", "program": "dft", "energy_above_hull_meV_per_atom": 0, "band_gap_eV": 2.52, "magnetic_order": "none"}, "notes_on_the_results": {"notes": ["With 2% less and more volume (steps of 0.02 in ln V), and the shape and atoms relaxed, the pressure changes by +0.33 and −0.29 GPa, which is a bulk modulus of 15.4 GPa.", "The r²SCAN+rVV10 gap changes by −35 meV when squeezed and by +34 meV when stretched, so dE/d ln V is 1.72 eV and dE/dP is −111.1 meV per GPa.", "The gap stays direct, so the least direct gap has nearly the same slope."]}, "run_times": {"this_property": ["r²SCAN+rVV10 relaxation in a fixed cell, 3 runs (9 atoms, 6×6×6 k-mesh): from 5 s (1 step) to 12 s (2 steps) on 16 vCPUs (AMD EPYC), summing to 25 s.", "r²SCAN+rVV10 single point with band energies, 3 runs (9 atoms, 4×4×4 k-mesh, bands at 8 k-points): 8 to 14 s each on 4 vCPUs (AMD EPYC), summing to 35 s.", "Together these used 9.0 vCPU-minutes."]}}